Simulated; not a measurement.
{"formula": "YMg6Ag2", "space_group": "P4/mmm", "property": "plasma frequency and Fermi velocity", "method": {"name": "r²SCAN", "program": "The DFT code and BoltzTraP2 26.3.1", "known_error": "In our tests on 28 metals, its plasma frequencies missed the measured ones by 13% in the median and were mostly too high, most of all in the magnets Fe and FeSn, at 1.7 and 2.6 times the measured."}, "notes": ["BoltzTraP2 interpolated the bands from 1650 irreducible k-points. The sums over the Fermi surface are at 300 K, without spin–orbit coupling. The plasma frequency is Drude's, unscreened. All electrons are taken to have one mean free path λ, which isn't calculated. Correlations that make electrons heavier are left out."], "structure": {"cell": {"a": 4.322, "c": 10.752}, "sites": [["Y", "1a", 0, 0, 0], ["Mg", "1b", 0, 0, 0.5], ["Mg", "1d", 0.5, 0.5, 0.5], ["Mg", "4i", 0, 0.5, 0.2804], ["Ag", "2h", 0.5, 0.5, 0.1233]], "relaxed_in": "r²SCAN", "starting_structure": "a calculated one from the Alexandria database"}, "values": {"plasma_frequency_eV": 6.17, "rms_fermi_velocity_1e5_m_per_s": 8.56, "resistivity_times_mean_free_path_1e-16_ohm_m2": 11.5, "lowest_plasma_frequency_eV": 5.43, "highest_plasma_frequency_eV": 6.5, "resistivity_times_mean_free_path_along_best_axis_1e-16_ohm_m2": 10.5, "resistivity_times_mean_free_path_along_worst_axis_1e-16_ohm_m2": 14.4}, "ground_state": {"method": "r²SCAN", "program": "dft", "energy_above_hull_meV_per_atom": 55, "magnetic_order": "none"}, "notes_on_the_results": {"notes": ["The plasma frequency is 6.50 eV in the ab plane and 5.43 along c, with a root mean square of 6.17. On their own k-mesh, these sums have 0.44 states per eV and atom at the Fermi level.", "The resistivity times λ is 10.5 × 10⁻¹⁶ Ω m² in the ab plane and 14.4 along c, with a harmonic mean of 11.5."]}, "run_times": {"this_property": ["r²SCAN single point with band energies (9 atoms, 256 k-points, bands at 50 k-points): 18 s on 4 vCPUs (AMD EPYC).", "r²SCAN single point with band energies, 8 runs (9 atoms, 256 k-points): from 9 s (bands at 105 k-points) to 25 s (bands at 1,650 k-points) on 16 vCPUs (AMD EPYC), summing to 1.7 min.", "BoltzTraP2, band interpolation and Boltzmann transport, 5 runs (9 atoms, 8 bands): from 15 s (50 irreducible k-points) to 37 s (1,650 irreducible k-points) on 4 vCPUs (AMD EPYC), summing to 1.8 min.", "Together these used 36 vCPU-minutes."]}}